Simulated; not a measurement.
{"formula": "VCuGaAl", "space_group": "Pmmm", "property": "optical response and colour of a metal", "method": {"name": "r²SCAN", "program": "dft", "known_error": "In our tests on 21 metals, its reflectance near 633 nm missed the measured one by 4 percentage points in the median, but by 19 to 28 in copper, TiN and AuAl₂, and in an earlier test by 38 in VN."}, "notes": ["The spectrum is that of independent particles, without local fields or spin–orbit coupling. The free electrons' damping isn't calculated, but taken as 0.1 eV. The transitions between bands are smeared by 0.1 eV, and their lifetimes, which would smooth peaks and dips, are left out.", "A reflectance is a flat surface's at normal incidence, and the colour is that of its mirror reflection in daylight. They and ε are means over polarisations. The film is free-standing and has that mean ε, and the sunlight is AM1.5G. The sphere is far smaller than the wavelength, and a value for a range is a mean over photon energy. The dip is the lowest clear local minimum from 390 to 750 nm, and its place is only rough.", "r²SCAN puts the filled d bands of Cu too high, so any transitions from them begin too low, in a true metal by some tenths of an eV.", "The lowest plasmon is taken as the first energy at which ε₁ rises through zero with an ε₂ under 2, or under 5 if that zero is sharp. The strongest peak of energy loss can lie far higher. Over 8 eV ε₁ often grazes zero, so the plasmon can be many eV wide, and another zero could have counted. Its energy hasn't been tested against measurement."], "structure": {"cell": {"a": 3.615, "b": 3.812, "c": 3.872}, "sites": [["V", "1a", 0, 0, 0], ["Cu", "1g", 0, 0.5, 0.5], ["Ga", "1f", 0.5, 0.5, 0], ["Al", "1d", 0.5, 0, 0.5]], "relaxed_in": "r²SCAN", "starting_structure": "a calculated one from the Alexandria database"}, "values": {"unscreened_plasma_energy_of_free_electrons_eV": 4.15, "least_unscreened_plasma_energy_over_polarisations_eV": 4.07, "polarisation_of_plasmon_and_onset": "none, as they are those of the mean ε", "lowest_plasmon_eV": 17.58, "interband_onset_eV": null, "reflectance_percent": {"450 nm": 44, "550 nm": 47, "633 nm": 46, "650 nm": 46}, "permittivity_at_633_nm": {"ε1": 8.8, "ε2": 17}, "dip_in_reflectance": {"wavelength_nm": 410, "reflectance_percent": 41}, "interband_ε2": {"0.5 eV": 17, "0.75 eV": 13, "1 eV": 14, "1.25 eV": 18, "1.5 eV": 16, "2 eV": 17, "3 eV": 13, "5 eV": 15}, "colour_CIELAB": {"L*": 74, "a*": -2, "b*": 3, "C*": 3}, "sunlight_absorbed_by_an_opaque_piece_percent": 52, "daylight_through_a_10_nm_film_percent": 26, "width_of_hyperbolic_range_eV": 0.0, "absorption_of_a_small_sphere_in_water_um2_per_um3": {"400 to 700 nm": 12, "700 to 1350 nm": 5.8}, "mean_interband_ε2_from_800_to_2500_nm": 15}, "ground_state": {"method": "r²SCAN", "program": "dft", "energy_above_hull_meV_per_atom": 25, "magnetic_order": "none"}, "notes_on_the_results": {"notes": ["The free electrons' plasma energy is 4.15 eV (4.3 along a, 4.1 along b and 4.1 along c). The mean ε₁ first rises through zero at 0.87 eV, but with an ε₂ of 17 that is too damped to count as a plasmon. The lowest zero that is sharp, or has little loss, is the plasmon at 17.58 eV.", "Up to 8 eV, the mean ε₂ of the transitions between bands has local peaks of 19 at 1.3 eV and 16 at 4.6 eV. It is already over 1 at 0.3 eV, the lowest energy that is looked at, so no onset is given. A clear window, in which it stays under 1 just above the plasmon, is looked for only where the plasmon lies under 5 eV.", "At 633 nm, depending on the polarisation, it reflects 46% along a, 48% along b and 43% along c, a contrast of 5 points.", "The absorption of a small sphere of it in water has no strong, clear peak between 0.5 and 5 eV, but rises to 33 μm² per μm³ by 5 eV. The sphere's plasmon needs ε₁ near −3.5 and a small ε₂.", "From 3.98 eV to 5.29 eV, ε₁ is negative for one polarisation and positive for another, and that is the widest of several such stretches. But to count as hyperbolic it has to be larger in size than ε₂ in both, and no such range is 0.05 eV wide. Within that stretch it comes nearest at 4.85 eV, where ε is −3.7 + 15i along a, 2.7 + 17i along b and 4.0 + 15i along c."]}, "run_times": {"this_property": ["r²SCAN single point with independent-particle optics (4 atoms, 1,024 k-points, 48 bands, k·p interpolation between the k-points): 38 s on 4 vCPUs (AMD EPYC)."]}}